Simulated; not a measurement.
{"material": "amorphous Al₅₇Hf₄₃ oxynitride with 5% N", "nominal_atomic_percent": {"Al": 21.32, "Hf": 16.09, "N": 3.13, "O": 59.46}, "how_its_cells_were_made": "The learned potential PET-MAD-S 1.6 cooled 6 melts of about 99 atoms (starting temperature 3800 to 4300 K) at 84 to 94 K/ps, with its pressure corrected to DFT's, to 45% of their starting temperature, and then to 300 K in a few ps. VASP, in r²SCAN+rVV10 without spin, then relaxed each glass's atoms and volume at 0 K. Springs kept the hot anions from pairing. So fast a quench leaves more disorder than a real glass has, and the composition may really crystallise or unmix.", "cell": "Number 6 of 6. One cell's values scatter about the glass's.", "atoms_in_the_cell": {"Al": 22, "Hf": 16, "N": 4, "O": 59}, "structure": {"method": "A learned potential's quench, last relaxed in r²SCAN+rVV10 by our DFT code.", "cubic_cell_side_angstrom": 10.522, "positions_angstrom": {"Al": [[10.1, 8.11, 7.95], [0.82, 2.41, 5.42], [0.13, 8.13, 0.3], [8.93, 8.08, 2.69], [8.08, 6.75, 6.83], [3.85, 5.81, 10.36], [7.12, 2.21, 2.24], [8.2, 9.8, 7.11], [4.54, 6.32, 2.4], [3.24, 8.43, 1.26], [6.66, 1.49, 8.23], [5.0, 3.37, 10.39], [3.92, 2.79, 2.77], [8.22, 3.08, 10.44], [0.92, 0.98, 3.32], [6.45, 5.25, 4.96], [10.29, 2.53, 1.43], [5.57, 5.58, 7.84], [8.22, 0.01, 4.15], [1.68, 9.51, 9.15], [0.24, 9.46, 5.13], [0.09, 6.51, 4.95]], "Hf": [[8.71, 10.39, 10.39], [10.51, 5.29, 10.16], [8.93, 3.57, 4.1], [3.8, 0.99, 8.11], [7.24, 5.07, 1.61], [5.65, 1.55, 4.99], [1.98, 4.38, 7.97], [5.91, 10.04, 1.77], [8.74, 3.85, 7.41], [2.75, 0.76, 0.96], [3.09, 7.86, 6.95], [1.34, 5.44, 2.57], [5.28, 8.87, 9.33], [3.18, 10.09, 4.51], [3.42, 4.82, 5.09], [5.93, 8.25, 4.36]], "N": [[5.17, 5.2, 1.12], [8.67, 3.23, 2.03], [4.32, 10.02, 0.53], [10.5, 4.3, 8.34]], "O": [[5.05, 7.3, 7.91], [4.51, 3.13, 4.52], [6.61, 2.11, 6.58], [6.92, 4.29, 3.5], [0.74, 1.04, 1.58], [4.3, 8.52, 5.45], [2.89, 6.73, 1.93], [2.18, 5.36, 9.79], [1.36, 8.17, 7.96], [9.94, 10.5, 3.87], [9.7, 2.68, 5.99], [10.1, 5.21, 3.84], [6.59, 3.08, 0.64], [5.15, 8.07, 2.42], [8.06, 4.65, 5.63], [1.37, 0.7, 5.11], [5.24, 4.91, 6.25], [7.55, 9.17, 3.2], [7.63, 1.66, 4.0], [9.86, 6.7, 6.56], [5.45, 1.76, 2.63], [2.61, 9.54, 2.63], [8.16, 8.19, 7.82], [4.1, 7.53, 10.37], [0.28, 6.66, 1.35], [2.84, 2.69, 8.05], [7.71, 2.87, 8.77], [7.33, 9.98, 5.59], [10.05, 7.99, 4.13], [9.45, 8.99, 1.27], [7.9, 6.72, 2.35], [1.91, 3.68, 5.86], [10.34, 9.53, 9.4], [2.2, 0.67, 9.53], [9.46, 1.82, 10.47], [7.08, 6.96, 5.39], [6.88, 9.22, 0.02], [4.7, 4.75, 9.15], [3.68, 2.6, 0.9], [1.86, 8.79, 5.44], [5.19, 2.06, 9.15], [8.09, 0.36, 8.49], [2.79, 1.42, 3.13], [5.0, 6.15, 4.09], [5.66, 10.44, 8.11], [0.3, 2.61, 3.68], [10.08, 7.09, 9.46], [9.9, 9.55, 6.65], [1.79, 6.15, 4.5], [3.01, 4.34, 3.05], [4.01, 0.8, 6.02], [0.7, 4.01, 1.19], [7.37, 5.52, 7.88], [8.55, 4.84, 10.5], [3.39, 9.41, 8.32], [7.55, 0.68, 1.42], [1.78, 8.8, 0.26], [5.24, 10.22, 3.88], [2.88, 5.88, 6.89]]}}, "density": {"method": "The volume that VASP's r²SCAN+rVV10 gave after the learned potential's quench.", "known_error": "It was 4% from the measured density (root mean square) in 45 oxide glasses and dense films.", "g_per_cm3": 6.34}, "thermal_conductivity": {"method": "Calculated by the harmonic theory of Allen and Feldman, in r²SCAN+rVV10 without spin, by our plane-wave PAW DFT code. That relaxed the cell's atoms again at its volume, to 0.003 eV/Å, and found its force constants by perturbation theory, at 500 eV and Γ. They were interpolated to 4×4×4 wavevectors, with the long-ranged forces of the Born charges. A mode's diffusivity sums its couplings to the others by the heat flux, and we gave that sum's delta function a Gaussian's standard deviation of 1.4 meV, which is four spacings of the lower half of the modes. The modes have Bose–Einstein statistics, and the structure is frozen at every temperature. Anharmonicity, the long free paths of sound waves, any electrons' heat and a film's interfaces are left out.", "known_error": "It usually reads low, and it failed its check on films. For about 55 bulk oxide glasses at room temperature, it gave a median 0.8 of the measured value, and 0.65 to 1.1 for eight in ten. About a quarter of those were measured as diffusivities, which we multiplied by our own heat capacities. For 19 oxide and nitride films the median was 0.8 too, but that range was 0.5 to 1.6, and it predicted the changes between one laboratory's films no better than assuming none. In–Zn and In–Ga–Zn oxides read 0.45 to 0.75, and no oxide of Hf or Zr could be checked. Other temperatures are nearly unchecked, and the cold values can be much lower still, as Si₃N₄'s was at 100 K.", "at_300_k_w_per_m_k": 0.887, "along_x_y_and_z_at_300_k_w_per_m_k": [0.868, 0.854, 0.939], "by_temperature_w_per_m_k": {"100 K": 0.364, "150 K": 0.543, "200 K": 0.689, "250 K": 0.802, "300 K": 0.887, "400 K": 0.999, "500 K": 1.06, "600 K": 1.11}}, "dielectric_response": {"method": "Perturbation theory in r²SCAN+rVV10 by our DFT code, on a shifted 2×2×2 mesh, with the ions' part from the harmonic modes at Γ. One soft mode can dominate that part in a cell.", "known_error": "These weren't themselves checked against measurements. In 356 oxide cells both constants were a median 2% above those of a method in VASP, whose static constant erred by about 25% against measured oxides. That one was 1.6 to 1.8 times too high for five of nine films with much La or Zr, and only 0.4 to 0.6 of the four highest measured constants, those of Nb₂O₅, SrTa₂O₆, LaLuO₃ and a bismuth borate.", "electronic_dielectric_constant": 3.67, "static_dielectric_constant": 12.8, "mean_born_charges_e": {"Al": 2.91, "Hf": 4.66, "N": -2.7, "O": -2.17}}, "run_times": ["r²SCAN+rVV10 relaxation, perturbation theory with a field and Allen–Feldman sums in our DFT code (101 atoms): 585 s on 16 vCPUs (AMD EPYC)."]}